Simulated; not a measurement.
{"formula": "KAuBr2", "space_group": "R-3m", "property": "effective masses", "method": {"name": "r²SCAN+rVV10 without spin–orbit coupling or phonons, as the bare bands' conductivity masses, averaged over each edge's carriers at 300 K", "program": "The DFT code and BoltzTraP2 26.3.1", "known_error": "In our tests against HSE06 with spin–orbit coupling, r²SCAN's mean masses were 8% off for the electrons of 12 semiconductors and 13% off for the holes of nine, which were mostly too light."}, "notes": ["A carrier's mass is the harmonic mean over directions.", "The distance to the next band is the least at one k-point, among the states within 0.1 eV of the edge.", "Spin–orbit coupling on its heavy atoms can change the masses markedly.", "Spin–orbit coupling splits a degenerate valence top, and can make the holes' density-of-states mass lighter.", "Coordinates of k are in the reciprocal axes of the conventional cell.", "The remaining notes are on the crystal's structure and ground state.", "In our tests on compounds of Rh, Ir, Pd, Pt or Au with oxygen or a halogen, the gap in r²SCAN+rVV10 was typically 30 to 50% narrower than HSE06's, which may itself be too wide.", "With spin–orbit coupling a gap in r²SCAN+rVV10 is usually too narrow, so it needn't be nearer the real one than the gap without."], "values": {"electron_mass_mₑ": 0.55, "electron_masses_by_direction_mₑ": {"in the ab plane": 0.88, "along c": 0.32}, "electron_density_of_states_mass_mₑ": 0.61, "effective_density_of_conduction_states_at_300_K_per_cm3": 1.2e+19, "conduction_bottom_at": "Γ", "distance_to_the_next_conduction_band_eV": 2.8, "hole_mass_mₑ": 2.6, "hole_masses_by_direction_mₑ": {"in the ab plane": 6.4, "along c": 1.2}, "hole_density_of_states_mass_mₑ": 5.2, "effective_density_of_valence_states_at_300_K_per_cm3": 3e+20, "valence_top_at": "zone-boundary point k = (0, 0, 1.5)", "distance_to_the_next_valence_band_eV": 0.0}, "structure": {"cell": {"a": 5.004, "c": 23.204}, "sites": [["K", "3a", 0, 0, 0], ["Au", "3b", 0, 0, 0.5], ["Br", "6c", 0, 0, 0.3968]], "relaxed_in": "r²SCAN+rVV10", "starting_structure": "a calculated one from the Alexandria database"}, "ground_state": {"method": "r²SCAN+rVV10", "program": "dft", "energy_above_hull_meV_per_atom": 153, "magnetic_order": "none"}, "notes_on_the_results": {"notes": ["Two bands meet at the valence top, to within 5 meV."]}, "run_times": {"this_property": ["r²SCAN+rVV10 single point with band energies, 4 runs (4 atoms, 64 k-points): from 5 s (bands at 34 k-points) to 13 s (bands at 211 k-points) on 4 vCPUs (Intel Xeon), summing to 35 s.", "r²SCAN+rVV10 single point with band energies, 2 runs (4 atoms, 64 k-points, bands at 320 k-points): 5 s each on 16 vCPUs (Intel Xeon).", "BoltzTraP2, band interpolation and Boltzmann transport (4 atoms, 4 bands, 441 irreducible k-points): 21 s on 4 vCPUs (Intel Xeon).", "Together these used 6.4 vCPU-minutes."]}}